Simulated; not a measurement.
{"formula": "Ac2BrF5", "space_group": "Immm", "property": "Bader charges", "method": {"name": "r²SCAN, with Bader's analysis of the density", "program": "our DFT code", "known_error": "In our tests on over 100 crystals, our DFT code's and VASP's mean charges of an element differed by 0.01 e in the median, and by about 0.3 e at most, in perchlorates, where our DFT code's match a calculation with all the electrons."}, "notes": ["A Bader charge is not an oxidation state: in a salt it's usually smaller, and in an alloy it also counts how the atoms share the space.", "Our own script averages the atoms' charges, and gives any maximum of the density on a bond between two like atoms of a non-metal or metalloid to those atoms.", "The values leave out spin–orbit coupling.", "The remaining notes are on the crystal's structure and ground state.", "The gap of a halide in r²SCAN is typically 25 to 35% too narrow, by our tests."], "structure": {"cell": {"a": 4.242, "b": 7.495, "c": 10.082}, "sites": [["Ac", "4i", 0, 0, 0.2664], ["Br", "2b", 0, 0.5, 0.5], ["F", "2c", 0.5, 0.5, 0], ["F", "8l", 0, 0.3202, 0.1883]], "relaxed_in": "r²SCAN", "starting_structure": "a calculated one from the Alexandria database"}, "values": {"mean_charges_e": {"Ac": 2.47, "Br": -0.77, "F": -0.83}, "mean_basin_volumes_Å3": {"Ac": 21.4, "Br": 39.4, "F": 15.6}}, "ground_state": {"method": "r²SCAN", "program": "our DFT code", "energy_above_hull_meV_per_atom": 41, "magnetic_order": "none"}, "run_times": {"this_property": ["Our DFT code, r²SCAN single point with Bader charges (8 atoms, 288 k-points): 35 s on 4 vCPUs (Intel Xeon)."]}}